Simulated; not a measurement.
{"step": "SiIN(C(CH3)(NCH(CH3)2))(CH(CH3)2)* → SiN(C(CH3)(NCH(CH3)2))(CH(CH3)2)* + I*", "face": "CoSi₂(110)", "about": "Part of a network of reactions for the thermal atomic layer deposition of CoSi2 on itself. The slab was cut from the crystal at rev-vdW-DF2's lattice (a = 5.349 Å), and is 7.6 Å thick, with its lowest 60% of atoms held and Co and Si outermost. In rev-vdW-DF2 its surface energy is 16% above that of the lowest face that was tried, (111), at chemical potentials midway between those of the film's equilibria with its two neighbouring solids. In rev-vdW-DF2's tests of this slab with Cl, CO and an adatom, a finer k-mesh than the energies' moved an energy of adsorption by up to 0.03 eV (1.8%), a wider cell (where the site was the same) by 0.02 eV (1.3%), and more held layers by 0.03 eV (1.8%), where the percentages are of those energies' mean size.", "method": "Plane-wave PAW DFT in our DFT code. rev-vdW-DF2 made the structures and vibrations, from starts that learned potentials proposed, and r²SCAN+rVV10, optB88-vdW and RPBE are single points on those structures. optB88-vdW is close kin to rev-vdW-DF2, so their agreement shows little, and RPBE has no dispersion, so it binds large fragments too weakly. A star marks what is adsorbed. Each fragment is alone in its cell on a clean face, where a film that grows is crowded and rough. Energies are electronic, with no zero-point energy unless they say so. The slab is Co40Si80, with its lowest 72 atoms held, in a cell of 1.62 nm² by 25 Å, with a dipole correction. Its k-mesh is 2×2 shifted for structures and 2×2 shifted for energies, which are extrapolated from a Gaussian smearing of 0.2 eV. Each energy had a search for lower electronic states. rev-vdW-DF2's also tested for a magnet, and the other methods have spin only where it found one. Wavenumbers are with the slab held still, so by the reduced mass the stretch of a bond to one of its atoms is too low, by up to about half where that atom is much the lighter. Reactants and products are each at their lowest found, and apart, from runs that aren't among those timed here. Atoms count as bonded within 1.22 times the sum of their covalent radii plus 0.1 Å, and hollows of different stacking aren't told apart.", "search": "The learned potential PET-MAD began 18 scans and 40 guesses with the bonds half made, and refined the lowest, which it also tried at 24 other places. Another learned potential climbed from 32 copies of the lowest tops. DFT tried 4 of the lowest paths, and a lower one may exist. Moves between sites and conformers are taken to be faster than the step. One calculator jumped between all these structures, which is the likely cause of any warning on its trajectory's energy.", "known_errors": ["Against 15 barriers of small molecules on Ru, Rh, Ir and NiAl, derived from measurements (three are those of functionals that match molecular beams, one of them RPBE), the mean absolute error was 0.41 eV (46% of the mean size) in rev-vdW-DF2, 0.50 (55%) in r²SCAN+rVV10, 0.35 (39%) in optB88-vdW and 0.16 (18%) in RPBE. On average rev-vdW-DF2 put the 7 from the gas 0.56 eV (77%) too low, the 5 splittings on the surface 0.29 eV (31%) too low and the 3 recombinations 0.28 eV (22%) too high. In rev-vdW-DF2, 29 differences between them of over 0.2 eV (0.87 on average) were 58% off, and 86% had the right sign. So rev-vdW-DF2 missed our pass mark (0.2 eV and 25%, with differences under 50% off and 85% right in sign). RPBE met it. Trends between faces are barely tested. No measured case had a halogen, a precursor or a large ligand, or was on Mo or a silicide.", "A random 162 steps were searched again on PET-MAD alone, about three times as hard and from another seed. In rev-vdW-DF2 its top was over 0.1 eV lower (about 14% of a typical barrier) in 24, and that much higher in 11. Only 10 of the lower ones were converged saddles that lead to the products, and those were at most 0.5 eV lower.", "As a test of the program alone, VASP made r²SCAN+rVV10 single points on the same structures for 1099 steps of smaller fragments without spin. Its barriers differed from our DFT code's by a mean 0.004 eV (0.6% of their mean size), and by at most 0.03."], "outcome": "The top is a saddle that was converged on DFT's forces, with a negative curvature along its mode. DFT relaxations from its two sides gave the structures before and after it. Those could stop at 0.05 eV/Å, so either may be a shelf and no true minimum.", "top_above_the_reactants_eV": {"rev-vdW-DF2": 0.23, "r²SCAN+rVV10": 0.29, "optB88-vdW": 0.27, "RPBE": 0.35, "range": "0.12 eV, 42% of their mean size (0.06 eV without RPBE)"}, "reaction_energy_eV": {"rev-vdW-DF2": -0.97, "r²SCAN+rVV10": -1.13, "optB88-vdW": -0.8, "RPBE": -1.19, "range": "0.39 eV, 38% of their mean size (0.33 eV without RPBE)", "signs": "agree"}, "rates": {"about": "By transition-state theory, at kT/h over the highest in free energy of the top and the two sides, with no tunnelling, diffusion or count of equivalent paths. Where two fragments meet, a constant is per site, and is to be multiplied by both coverages. The adsorbate's atoms vibrate harmonically on a rigid slab, with imaginary modes and those under 50 cm⁻¹ raised to that, which understates the entropy of what is loosely bound.", "°C": [200, 300, 400], "forward": {"rev-vdW-DF2_zero_point_change_to_the_top_eV": -0.03, "rev-vdW-DF2_prefactor_over_the_top_at_300_°C_per_s": "4.9e+12", "log10_rate_constant_per_s": {"rev-vdW-DF2": [10.5, 10.9, 11.2], "r²SCAN+rVV10": [9.9, 10.4, 10.8], "optB88-vdW": [10.1, 10.6, 10.9], "RPBE": [9.2, 9.9, 10.3], "range": [1.3, 1.0, 0.9], "range_without_RPBE": [0.6, 0.5, 0.4]}}, "backward": {"rev-vdW-DF2_zero_point_change_to_the_top_eV": -0.05, "rev-vdW-DF2_prefactor_over_the_top_at_300_°C_per_s": "1.8e+12", "log10_rate_constant_per_s": {"rev-vdW-DF2": [0.1, 2.2, 3.7], "r²SCAN+rVV10": [-2.3, 0.3, 2.1], "optB88-vdW": [1.4, 3.3, 4.7], "RPBE": [-3.6, -0.8, 1.1], "range": [5.0, 4.1, 3.6], "range_without_RPBE": [3.7, 3.0, 2.6]}}}, "in_rev-vdW-DF2": {"apart": {"SiIN(C(CH3)(NCH(CH3)2))(CH(CH3)2)*": "N to 1 Si; Si to 1 Co and 2 Si", "SiN(C(CH3)(NCH(CH3)2))(CH(CH3)2)*": "N to 1 Co; Si to 2 Co and 4 Si", "I*": "I to 1 Co and 1 Si"}, "along_the_path": {"before": {"eV_against_the_top_on_the_structures_mesh": -0.15, "parting_Si18–I19_Å": 2.76, "bonded": "N to 1 Si; Si to 1 Co and 1 Si; I to 1 Co"}, "top": {"eV_against_the_top_on_the_structures_mesh": 0.0, "parting_Si18–I19_Å": 3.39, "bonded": "N to 1 Si; Si to 1 Co and 2 Si; I to 1 Co and 1 Si"}, "after": {"eV_against_the_top_on_the_structures_mesh": -0.05, "parting_Si18–I19_Å": 3.71, "bonded": "N to 1 Si; Si to 1 Co and 2 Si; I to 1 Co and 1 Si"}}, "at_the_top": {"bonds_to_the_slab_Å": {"N6–Si(s)": [1.96], "Si18–Co(s)": [2.15], "Si18–Si(s)": [2.32, 2.92], "I19–Co(s)": [2.61], "I19–Si(s)": [3.1]}, "own_bonds_Å": {"C1–C5": 1.5, "C5–N6": 1.34, "N6–C7": 1.49, "C7–C9": 1.53, "C7–C13": 1.53, "C5–N17": 1.35, "N17–Si18": 1.83, "N17–C20": 1.5, "C20–C22": 1.53, "C20–C26": 1.53}, "bader_charge_e": -0.32, "bader_charges_e": {"C1": 0.02, "C5": 0.99, "N6": -1.32, "C7": 0.31, "C9": 0.01, "C13": 0.02, "N17": -1.41, "Si18": 0.87, "I19": -0.33, "C20": 0.3, "C22": 0.02, "C26": 0.01}, "work_function_eV": {"clean": 5.1, "with_it": 3.94}, "d_band_centre_of_the_bonded_atoms_when_clean_eV": -1.15, "largest_move_of_a_slab_atom_Å": 0.32, "wavenumbers_cm-1": "20i 42 52 53 60 70 103 105 109 126 150 164 170 179 189 211 213 225 238 271 274 313 331 385 391 420 429 471 518 570 577 712 771 821 870 892 899 912 929 931 984 1010 1029 1095 1109 1117 1120 1149 1161 1220 1286 1305 1316 1343 1344 1355 1369 1371 1405 1407 1416 1423 1427 1432 1439 1441 1446 1448 1458 1470 2618 2868 2897 2937 2939 2943 2970 2987 2999 3003 3011 3012 3017 3022 3028 3045 3123", "structure_Å": "C1 0.00 0.00 4.19; H2 -0.26 0.87 4.80; H3 1.06 0.10 3.90; H4 -0.12 -0.89 4.81; C5 -0.85 -0.06 2.96; N6 -0.96 1.01 2.15; C7 -0.83 2.39 2.71; H8 -1.03 3.03 1.81; C9 0.55 2.82 3.20; H10 0.64 3.91 3.06; H11 1.35 2.35 2.61; H12 0.72 2.60 4.26; C13 -1.97 2.70 3.67; H14 -2.94 2.49 3.20; H15 -1.91 2.13 4.61; H16 -1.95 3.77 3.93; N17 -1.55 -1.17 2.64; Si18 -3.11 -0.96 1.73; I19 -6.17 -2.20 2.52; C20 -1.36 -2.52 3.27; H21 -1.89 -3.18 2.57; C22 -2.09 -2.65 4.61; H23 -2.06 -3.70 4.93; H24 -1.65 -2.04 5.41; H25 -3.15 -2.37 4.50; C26 0.09 -3.00 3.30; H27 0.70 -2.58 4.11; H28 0.09 -4.10 3.43; H29 0.60 -2.79 2.34; Si(s) -1.49 0.98 0.26; Co(s) -3.62 0.19 -0.02; Si(s) -3.67 -2.37 -0.03; Co(s) -5.90 -2.97 0.04; Si(s) -5.72 -0.66 -0.13"}}, "notes": ["Whatever has over nine atoms other than H is in a wider cell than the rest. Each energy is taken against its own cell's clean slab."], "run_times": ["a search for a fragment's poses with the learned potential PET-MAD (149 atoms): 1,379 s on 16 vCPUs (Intel Xeon).", "a search for a step's saddles with the learned potential PET-MAD (149 atoms): 2,570 s on 16 vCPUs (AMD EPYC).", "rev-vdW-DF2 search for a saddle and its ends in our DFT code, with the learned potential PET-MAD choosing the steps, 2 runs (149 atoms): 818 to 1,317 s each on 16 vCPUs (AMD EPYC, Intel Xeon).", "rev-vdW-DF2 relaxation of a slab in our DFT code (120 atoms): 55 s on 16 vCPUs (AMD EPYC).", "rev-vdW-DF2 single point on a slab in our DFT code, with a search for lower electronic states, 3 runs (120 to 149 atoms): 35 to 497 s each on 16 vCPUs (AMD EPYC).", "r²SCAN+rVV10 single point on a slab in our DFT code, with a search for lower electronic states, 2 runs (120 to 149 atoms): 339 to 407 s each on 16 vCPUs (Intel Xeon).", "optB88-vdW single point on a slab in our DFT code, with a search for lower electronic states, 2 runs (120 to 149 atoms): 44 to 69 s each on 16 vCPUs (AMD EPYC, Intel Xeon).", "RPBE single point on a slab in our DFT code, with a search for lower electronic states, 2 runs (120 to 149 atoms): 77 to 92 s each on 16 vCPUs (Intel Xeon).", "searches for saddles and their ends with a learned potential, and not DFT (149 atoms): 38 s on one shared H100.", "rev-vdW-DF2 force constants of an adsorbate by finite differences in our DFT code, 5 runs (149 atoms): 928 to 1,522 s each on 16 vCPUs (AMD EPYC)."]}